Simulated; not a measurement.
{"material": "amorphous La₀.₅Ta₀.₅O₁.₇₁N₀.₁₉ on InGaAs₂", "family": "amorphous insulators on silicon, germanium and other cubic channels", "design": {"channel": "InGaAs2", "host": "Ta", "guest": "La", "share": 0.5, "nitrogen": 0.1}, "what": "one periodic stack of amorphous La₀.₅Ta₀.₅O₁.₇₁N₀.₁₉ and InGaAs₂(001), with two interfaces", "formula": "Ga24In24La23Ta23As40N10O89", "method": "A stack is periodic, with two abrupt interfaces on InGaAs₂(001), and has no native oxide, interlayer, hydrogen or fixed charge. Both of the channel's faces end in Ga and In. The insulator has just enough extra anions to take the electrons of the faces' cut bonds. The channel is an unstrained, ordered cell of eight atoms, and not a random alloy. The insulator was melted and quenched between the faces by the learned potential PET-MAD, with every mass set to 25 u, under restraints that keep the channel whole, its back bonds free of anions, the anions apart and the film unpolarised. Then r²SCAN relaxed it for up to about eight steps at one k-point, with the channel's inner planes held, and lined up the two sides by the potentials at their atoms. The insulator's edges are medians over 6 cells of the glass alone, which PET-MAD quenched and r²SCAN relaxed. They are from PBE0 with 1/ε∞ of exact exchange, in one snapshot of PET-MAD's zero-point and 300 K vibrations. The channel's edges are HSE06's at r²SCAN's lattice, with the valence edge raised as spin–orbit coupling raises r²SCAN's. The code is our DFT code, but for the channel's lattice and spin–orbit shift and the glass's ε∞, which are VASP's.", "check_against_measurements": {"summary": "This method failed its check, against internal photoemission from one group on 12 channels and photoemission from seven groups on silicon. Between channels, a change in the insulator's conduction edge over the channel's valence edge was 0.68 eV off (root mean square), where 0.5 was allowed and predicting no change gives 0.70. A change of insulator was 0.69 eV off for electrons, against 0.64, and 0.87 for holes, against 0.92. Without silica, both were about twice as far off as predicting no change. Against internal photoemission, the conduction edges of insulators other than silica lay 0.5 eV too low on silicon, on average, and 0.5 eV too high on germanium. Barriers for holes were 0.7 eV too high on average, and Al₂O₃'s and HfO₂'s on silicon 0.9 to 2.3 eV too high. Nine of the alloy channels weren't compared, SiGe among them. The channel's gap, which the barrier for electrons subtracts, is unchecked, as are the density, the permittivity and the bonds.", "properties": {}}, "caveats": ["The potential feels no long-range field, and it sets where the ions near the interface end up, and so the interface's dipole. Melting eight pairs again in r²SCAN moved their mean barriers by up to 0.7 eV, and the standard errors leave that out.", "A stack has a gap if r²SCAN gives it over 0.3 eV at its one k-point. The others are averaged in, and the mean is unsound if they are the majority.", "By our own rule, a cell is partly crystallised if its cations' strongest Bragg peak is over half a perfect crystal's. Glassy ones have 0.15 to 0.4 of it, and some lie between.", "The hybrid's gaps of these glasses can miss those of real films by about 2 eV either way. Silica's is 9.9 eV against a measured 8.9 (Afanas'ev and Stesmans, 2000)."], "this_stack": {"electron_barrier_ev": 2.273, "hole_barrier_ev": 2.138, "r2scan_gap_at_one_k_point_ev": 1.355}, "mean_of_all_stacks": {"electron_barrier_ev": 2.532, "hole_barrier_ev": 1.879, "percent_with_a_gap": 100.0}, "partly_crystallised": false, "strongest_bragg_peak_of_the_cations": 0.268, "mean_atom_of_the_channel_faces": {"bonds_to_insulator_anions": 2.25, "bonds_to_insulator_cations": 0.0, "bonds_along_the_face": 0.0, "share_with_under_four_bonds": 0.062}, "largest_force_left_ev_angstrom": 0.277, "quench_ps": 13.8, "structure_from_learned_potential": {"lattice_angstrom": [[11.782, 0.0, 0.0], [0.0, 11.782, 0.0], [0.0, 0.0, 33.65]], "sites_fractional": [["Ga", 0.9856, 0.0041, 0.4339], ["In", 0.2685, 0.2576, 0.423], ["Ga", 0.0243, 0.4951, 0.4345], ["In", 0.2732, 0.795, 0.4425], ["Ga", 0.4779, 0.0218, 0.4392], ["In", 0.6937, 0.2317, 0.4483], ["Ga", 0.4777, 0.473, 0.4415], ["In", 0.7914, 0.7892, 0.4286], ["As", 0.1181, 0.3744, 0.3878], ["As", 0.3872, 0.1177, 0.384], ["As", 0.1135, 0.8769, 0.3956], ["As", 0.3826, 0.6308, 0.4008], ["As", 0.6069, 0.3713, 0.395], ["As", 0.8702, 0.1422, 0.3973], ["As", 0.6155, 0.8892, 0.3947], ["As", 0.8933, 0.6197, 0.3948], ["Ga", 0.9916, 0.2457, 0.3494], ["In", 0.2417, 0.9919, 0.3474], ["Ga", 0.0033, 0.7482, 0.3499], ["In", 0.259, 0.5117, 0.3502], ["Ga", 0.504, 0.2528, 0.3475], ["In", 0.7545, 0.0076, 0.3503], ["Ga", 0.5038, 0.7522, 0.3527], ["In", 0.7481, 0.4981, 0.3516], ["As", 0.1151, 0.125, 0.3064], ["As", 0.385, 0.375, 0.3064], ["As", 0.1151, 0.625, 0.3064], ["As", 0.385, 0.875, 0.3064], ["As", 0.6151, 0.125, 0.3064], ["As", 0.885, 0.375, 0.3064], ["As", 0.6151, 0.625, 0.3064], ["As", 0.885, 0.875, 0.3064], ["Ga", 0.0, 0.0, 0.2626], ["In", 0.25, 0.25, 0.2626], ["Ga", 0.0, 0.5, 0.2626], ["In", 0.25, 0.75, 0.2626], ["Ga", 0.5, 0.0, 0.2626], ["In", 0.75, 0.25, 0.2626], ["Ga", 0.5, 0.5, 0.2626], ["In", 0.75, 0.75, 0.2626], ["As", 0.1151, 0.375, 0.2188], ["As", 0.385, 0.125, 0.2188], ["As", 0.1151, 0.875, 0.2188], ["As", 0.385, 0.625, 0.2188], ["As", 0.6151, 0.375, 0.2188], ["As", 0.885, 0.125, 0.2188], ["As", 0.6151, 0.875, 0.2188], ["As", 0.885, 0.625, 0.2188], ["Ga", 0.0, 0.25, 0.1751], ["In", 0.25, 0.0, 0.1751], ["Ga", 0.0, 0.75, 0.1751], ["In", 0.25, 0.5, 0.1751], ["Ga", 0.5, 0.25, 0.1751], ["In", 0.75, 0.0, 0.1751], ["Ga", 0.5, 0.75, 0.1751], ["In", 0.75, 0.5, 0.1751], ["As", 0.1151, 0.125, 0.1313], ["As", 0.385, 0.375, 0.1313], ["As", 0.1151, 0.625, 0.1313], ["As", 0.385, 0.875, 0.1313], ["As", 0.6151, 0.125, 0.1313], ["As", 0.885, 0.375, 0.1313], ["As", 0.6151, 0.625, 0.1313], ["As", 0.885, 0.875, 0.1313], ["Ga", 0.0028, 0.9998, 0.0866], ["In", 0.2522, 0.247, 0.0851], ["Ga", 0.0075, 0.4924, 0.0862], ["In", 0.2558, 0.7425, 0.0856], ["Ga", 0.4937, 0.0033, 0.0886], ["In", 0.7638, 0.2407, 0.0864], ["Ga", 0.4996, 0.501, 0.088], ["In", 0.7495, 0.7509, 0.0889], ["As", 0.134, 0.3841, 0.036], ["As", 0.3725, 0.1055, 0.0409], ["As", 0.1232, 0.8749, 0.0408], ["As", 0.4064, 0.6334, 0.042], ["As", 0.6288, 0.3786, 0.0462], ["As", 0.8923, 0.1144, 0.0383], ["As", 0.613, 0.8793, 0.0475], ["As", 0.8779, 0.6165, 0.0439], ["Ga", 0.0458, 0.2232, 0.0003], ["In", 0.2585, 0.9556, 0.9803], ["Ga", 0.9733, 0.7665, 0.0091], ["In", 0.3107, 0.4911, 0.9944], ["Ga", 0.5045, 0.2446, 0.0127], ["In", 0.7027, 0.0153, 0.996], ["Ga", 0.5287, 0.7733, 0.9897], ["In", 0.72, 0.5304, 0.9972], ["O", 0.5253, 0.7855, 0.8836], ["O", 0.5293, 0.2066, 0.607], ["O", 0.4605, 0.7542, 0.7985], ["O", 0.8781, 0.9139, 0.4588], ["O", 0.6797, 0.0338, 0.5683], ["O", 0.1052, 0.922, 0.636], ["La", 0.6636, 0.5404, 0.8099], ["La", 0.0434, 0.8853, 0.7004], ["Ta", 0.072, 0.6743, 0.509], ["O", 0.5178, 0.3022, 0.9086], ["O", 0.503, 0.4525, 0.8377], ["N", 0.1747, 0.0292, 0.5554], ["O", 0.0723, 0.1788, 0.6278], ["Ta", 0.5595, 0.8147, 0.4852], ["O", 0.6963, 0.7231, 0.8268], ["N", 0.9183, 0.7995, 0.9592], ["O", 0.0567, 0.0634, 0.4782], ["La", 0.3135, 0.7343, 0.9074], ["O", 0.6294, 0.8768, 0.9579], ["La", 0.8778, 0.2036, 0.6756], ["O", 0.9757, 0.8722, 0.8775], ["N", 0.2105, 0.9163, 0.7311], ["La", 0.345, 0.2202, 0.9365], ["O", 0.3818, 0.3516, 0.4606], ["O", 0.9569, 0.9289, 0.7646], ["Ta", 0.7068, 0.0429, 0.8318], ["N", 0.6758, 0.9257, 0.7916], ["O", 0.1185, 0.1055, 0.7895], ["Ta", 0.3584, 0.2771, 0.7211], ["O", 0.3507, 0.5523, 0.937], ["Ta", 0.9469, 0.0899, 0.7656], ["O", 0.5171, 0.9811, 0.843], ["O", 0.8624, 0.0755, 0.8168], ["O", 0.3251, 0.3072, 0.7806], ["O", 0.5814, 0.149, 0.9751], ["O", 0.9263, 0.4022, 0.6894], ["La", 0.3637, 0.5086, 0.7912], ["O", 0.6309, 0.1522, 0.7963], ["La", 0.3315, 0.8696, 0.5489], ["O", 0.9671, 0.2498, 0.9488], ["O", 0.4429, 0.0881, 0.5328], ["O", 0.7411, 0.4401, 0.7433], ["Ta", 0.5335, 0.0691, 0.5784], ["O", 0.1836, 0.792, 0.4993], ["La", 0.8824, 0.8041, 0.8152], ["O", 0.3314, 0.0222, 0.9269], ["Ta", 0.4067, 0.2357, 0.5056], ["N", 0.1013, 0.6206, 0.5605], ["O", 0.8458, 0.4103, 0.5514], ["O", 0.2027, 0.2101, 0.7304], ["La", 0.5192, 0.4914, 0.9138], ["O", 0.4548, 0.9468, 0.5972], ["O", 0.0027, 0.078, 0.7095], ["O", 0.49, 0.3353, 0.5334], ["O", 0.6462, 0.9355, 0.4969], ["O", 0.6495, 0.5031, 0.5683], ["Ta", 0.7759, 0.7201, 0.704], ["N", 0.5216, 0.3254, 0.7166], ["O", 0.5329, 0.5423, 0.7507], ["La", 0.0914, 0.5524, 0.8493], ["La", 0.2213, 0.3157, 0.6306], ["O", 0.7467, 0.3574, 0.8702], ["La", 0.6249, 0.0457, 0.7392], ["O", 0.0533, 0.1273, 0.8886], ["O", 0.916, 0.688, 0.5039], ["O", 0.74, 0.8692, 0.7029], ["La", 0.7409, 0.5549, 0.5064], ["O", 0.8122, 0.1741, 0.4965], ["O", 0.1169, 0.581, 0.4666], ["Ta", 0.0203, 0.7663, 0.9155], ["Ta", 0.0574, 0.2832, 0.9024], ["O", 0.3407, 0.1827, 0.868], ["La", 0.5003, 0.2434, 0.8401], ["La", 0.4619, 0.5344, 0.5499], ["Ta", 0.214, 0.5948, 0.5995], ["O", 0.2736, 0.6095, 0.8364], ["O", 0.141, 0.8676, 0.9358], ["O", 0.1299, 0.6488, 0.9081], ["La", 0.5269, 0.9822, 0.9123], ["O", 0.5307, 0.1555, 0.4654], ["O", 0.6637, 0.617, 0.6872], ["Ta", 0.8899, 0.3143, 0.5103], ["O", 0.6829, 0.5751, 0.8824], ["La", 0.9401, 0.4911, 0.764], ["Ta", 0.9717, 0.5307, 0.6625], ["Ta", 0.2544, 0.0513, 0.7537], ["Ta", 0.8207, 0.487, 0.8871], ["O", 0.822, 0.6741, 0.7541], ["La", 0.2194, 0.0296, 0.8621], ["O", 0.7518, 0.3765, 0.4807], ["O", 0.0253, 0.2352, 0.5309], ["N", 0.2816, 0.414, 0.6962], ["O", 0.7724, 0.4534, 0.9426], ["O", 0.8119, 0.1319, 0.7387], ["Ta", 0.2182, 0.5629, 0.6976], ["O", 0.0386, 0.6838, 0.803], ["O", 0.9748, 0.4185, 0.8906], ["O", 0.2483, 0.6593, 0.6537], ["O", 0.3286, 0.6868, 0.5756], ["O", 0.2689, 0.1495, 0.4732], ["N", 0.416, 0.8906, 0.4663], ["Ta", 0.7453, 0.4213, 0.6059], ["O", 0.9914, 0.272, 0.767], ["O", 0.2698, 0.2515, 0.5371], ["La", 0.8257, 0.993, 0.5234], ["O", 0.6745, 0.7101, 0.4676], ["O", 0.9051, 0.6498, 0.891], ["Ta", 0.0723, 0.0367, 0.6012], ["O", 0.1888, 0.3339, 0.9229], ["O", 0.7893, 0.0644, 0.9446], ["O", 0.5343, 0.5342, 0.4871], ["N", 0.107, 0.4932, 0.6374], ["O", 0.908, 0.6952, 0.6728], ["O", 0.1387, 0.1147, 0.975], ["O", 0.1191, 0.303, 0.8418], ["O", 0.4009, 0.1121, 0.7326], ["O", 0.0592, 0.5825, 0.7112], ["Ta", 0.1435, 0.2858, 0.7871], ["O", 0.3834, 0.2337, 0.6634], ["O", 0.3947, 0.8255, 0.9661], ["La", 0.7147, 0.2423, 0.9295], ["O", 0.7244, 0.9147, 0.8698], ["O", 0.8601, 0.5124, 0.8269], ["Ta", 0.5551, 0.261, 0.661], ["O", 0.5058, 0.752, 0.5313], ["O", 0.9302, 0.0089, 0.582], ["N", 0.6303, 0.4051, 0.6511], ["O", 0.8493, 0.5276, 0.6234], ["O", 0.2421, 0.8414, 0.8567], ["O", 0.4196, 0.3512, 0.9827], ["La", 0.7264, 0.7573, 0.9133], ["La", 0.9764, 0.024, 0.943], ["O", 0.608, 0.6432, 0.9662], ["O", 0.9697, 0.4011, 0.4741], ["O", 0.2838, 0.6328, 0.7404], ["O", 0.1367, 0.4446, 0.7791], ["La", 0.2553, 0.7867, 0.7929], ["O", 0.8023, 0.2786, 0.6145], ["O", 0.6627, 0.1555, 0.6754], ["Ta", 0.1509, 0.1416, 0.5152], ["Ta", 0.5694, 0.8306, 0.8279], ["Ta", 0.6178, 0.4689, 0.7124], ["O", 0.3123, 0.9895, 0.7996], ["O", 0.6448, 0.1324, 0.8772], ["O", 0.2971, 0.462, 0.5889]]}, "structure_after_r2scan": {"lattice_angstrom": [[11.782, 0.0, 0.0], [0.0, 11.782, 0.0], [0.0, 0.0, 33.65]], "sites_fractional": [["Ga", 0.9773, 0.0069, 0.4348], ["In", 0.264, 0.2598, 0.4231], ["Ga", 0.0214, 0.495, 0.4375], ["In", 0.2672, 0.801, 0.4432], ["Ga", 0.471, 0.0282, 0.4411], ["In", 0.6885, 0.2332, 0.4483], ["Ga", 0.4707, 0.4762, 0.4423], ["In", 0.7892, 0.7889, 0.4322], ["As", 0.1138, 0.3773, 0.3887], ["As", 0.3841, 0.1203, 0.3844], ["As", 0.107, 0.8786, 0.3963], ["As", 0.3787, 0.6344, 0.4018], ["As", 0.6011, 0.3734, 0.3954], ["As", 0.8657, 0.1454, 0.3975], ["As", 0.6142, 0.8902, 0.3965], ["As", 0.8919, 0.6214, 0.3968], ["Ga", 0.991, 0.2456, 0.3496], ["In", 0.2402, 0.9908, 0.348], ["Ga", 0.0018, 0.7472, 0.3503], ["In", 0.2581, 0.5114, 0.3506], ["Ga", 0.5031, 0.2526, 0.3474], ["In", 0.7527, 0.0066, 0.3508], ["Ga", 0.5034, 0.7533, 0.3535], ["In", 0.7473, 0.4975, 0.3525], ["As", 0.1151, 0.125, 0.3064], ["As", 0.385, 0.375, 0.3064], ["As", 0.1151, 0.625, 0.3064], ["As", 0.385, 0.875, 0.3064], ["As", 0.6151, 0.125, 0.3064], ["As", 0.885, 0.375, 0.3064], ["As", 0.6151, 0.625, 0.3064], ["As", 0.885, 0.875, 0.3064], ["Ga", 0.0, 0.0, 0.2626], ["In", 0.25, 0.25, 0.2626], ["Ga", 0.0, 0.5, 0.2626], ["In", 0.25, 0.75, 0.2626], ["Ga", 0.5, 0.0, 0.2626], ["In", 0.75, 0.25, 0.2626], ["Ga", 0.5, 0.5, 0.2626], ["In", 0.75, 0.75, 0.2626], ["As", 0.1151, 0.375, 0.2188], ["As", 0.385, 0.125, 0.2188], ["As", 0.1151, 0.875, 0.2188], ["As", 0.385, 0.625, 0.2188], ["As", 0.6151, 0.375, 0.2188], ["As", 0.885, 0.125, 0.2188], ["As", 0.6151, 0.875, 0.2188], ["As", 0.885, 0.625, 0.2188], ["Ga", 0.0, 0.25, 0.1751], ["In", 0.25, 0.0, 0.1751], ["Ga", 0.0, 0.75, 0.1751], ["In", 0.25, 0.5, 0.1751], ["Ga", 0.5, 0.25, 0.1751], ["In", 0.75, 0.0, 0.1751], ["Ga", 0.5, 0.75, 0.1751], ["In", 0.75, 0.5, 0.1751], ["As", 0.1151, 0.125, 0.1313], ["As", 0.385, 0.375, 0.1313], ["As", 0.1151, 0.625, 0.1313], ["As", 0.385, 0.875, 0.1313], ["As", 0.6151, 0.125, 0.1313], ["As", 0.885, 0.375, 0.1313], ["As", 0.6151, 0.625, 0.1313], ["As", 0.885, 0.875, 0.1313], ["Ga", 0.0024, 0.9998, 0.0864], ["In", 0.2506, 0.2483, 0.0845], ["Ga", 0.0071, 0.4905, 0.0864], ["In", 0.2565, 0.7429, 0.0859], ["Ga", 0.4956, 0.0002, 0.0892], ["In", 0.7601, 0.2446, 0.0865], ["Ga", 0.5004, 0.5016, 0.087], ["In", 0.7501, 0.7498, 0.0886], ["As", 0.1299, 0.3856, 0.0364], ["As", 0.3725, 0.1014, 0.0436], ["As", 0.1252, 0.8766, 0.0424], ["As", 0.4086, 0.6379, 0.0425], ["As", 0.6295, 0.3816, 0.0445], ["As", 0.8875, 0.1167, 0.0398], ["As", 0.6137, 0.8788, 0.0479], ["As", 0.8765, 0.6106, 0.0453], ["Ga", 0.0378, 0.2248, 0.001], ["In", 0.2551, 0.9709, 0.9821], ["Ga", 0.9767, 0.7611, 0.0131], ["In", 0.3063, 0.4956, 0.9961], ["Ga", 0.5006, 0.2426, 0.0157], ["In", 0.7044, 0.0177, 0.997], ["Ga", 0.5329, 0.7786, 0.9883], ["In", 0.7269, 0.5308, 0.9935], ["O", 0.5275, 0.7504, 0.8885], ["O", 0.5156, 0.2084, 0.6073], ["O", 0.4716, 0.7357, 0.8043], ["O", 0.8719, 0.9181, 0.4616], ["O", 0.6761, 0.0419, 0.5711], ["O", 0.1155, 0.9246, 0.632], ["La", 0.6595, 0.5824, 0.8057], ["La", 0.0567, 0.8708, 0.6955], ["Ta", 0.0622, 0.68, 0.5107], ["O", 0.5336, 0.3395, 0.9125], ["O", 0.5077, 0.4773, 0.8347], ["N", 0.1659, 0.0337, 0.5541], ["O", 0.0681, 0.1818, 0.6272], ["Ta", 0.5482, 0.8158, 0.4858], ["O", 0.7058, 0.7487, 0.8335], ["N", 0.9181, 0.7887, 0.9638], ["O", 0.0492, 0.0717, 0.4777], ["La", 0.3055, 0.7509, 0.9095], ["O", 0.6348, 0.879, 0.9588], ["La", 0.8634, 0.1925, 0.6692], ["O", 0.942, 0.867, 0.8848], ["N", 0.2151, 0.91, 0.7288], ["La", 0.3622, 0.2456, 0.934], ["O", 0.3751, 0.3553, 0.4612], ["O", 0.9565, 0.9176, 0.7571], ["Ta", 0.7071, 0.0489, 0.8316], ["N", 0.6354, 0.9414, 0.797], ["O", 0.1177, 0.0929, 0.7849], ["Ta", 0.3479, 0.2837, 0.7191], ["O", 0.3489, 0.5619, 0.9407], ["Ta", 0.9486, 0.0801, 0.7588], ["O", 0.4549, 0.948, 0.8571], ["O", 0.8616, 0.0475, 0.8128], ["O", 0.3179, 0.3096, 0.7797], ["O", 0.5748, 0.1535, 0.9751], ["O", 0.9042, 0.3906, 0.6879], ["La", 0.3582, 0.5143, 0.7906], ["O", 0.6424, 0.1636, 0.7971], ["La", 0.3197, 0.8762, 0.5508], ["O", 0.9684, 0.2507, 0.9479], ["O", 0.4346, 0.0944, 0.5337], ["O", 0.721, 0.4462, 0.7463], ["Ta", 0.527, 0.0726, 0.5786], ["O", 0.175, 0.7951, 0.4999], ["La", 0.8934, 0.8152, 0.8137], ["O", 0.3279, 0.0439, 0.9306], ["Ta", 0.3976, 0.2416, 0.5065], ["N", 0.0857, 0.6404, 0.5646], ["O", 0.8348, 0.4163, 0.5511], ["O", 0.1993, 0.2078, 0.7293], ["La", 0.5145, 0.5339, 0.9079], ["O", 0.4488, 0.9505, 0.5977], ["O", 0.9997, 0.0708, 0.7042], ["O", 0.4737, 0.3426, 0.536], ["O", 0.6363, 0.93, 0.5027], ["O", 0.6358, 0.5117, 0.5687], ["Ta", 0.7675, 0.7298, 0.7056], ["N", 0.5121, 0.3291, 0.7161], ["O", 0.516, 0.5538, 0.7472], ["La", 0.0878, 0.5639, 0.8496], ["La", 0.2117, 0.3224, 0.6271], ["O", 0.7489, 0.3504, 0.8687], ["La", 0.6135, 0.0539, 0.7392], ["O", 0.0657, 0.1177, 0.8911], ["O", 0.9072, 0.6933, 0.5031], ["O", 0.7197, 0.8764, 0.7046], ["La", 0.7276, 0.5545, 0.5059], ["O", 0.8011, 0.1763, 0.4984], ["O", 0.1113, 0.5744, 0.4729], ["Ta", 0.0157, 0.7628, 0.9189], ["Ta", 0.0614, 0.2761, 0.9016], ["O", 0.3834, 0.1933, 0.8688], ["La", 0.5346, 0.2776, 0.8417], ["La", 0.4462, 0.5439, 0.5515], ["Ta", 0.1961, 0.6104, 0.6038], ["O", 0.2734, 0.6145, 0.838], ["O", 0.1349, 0.8671, 0.939], ["O", 0.1321, 0.6519, 0.9109], ["La", 0.5273, 0.9981, 0.9179], ["O", 0.5246, 0.1611, 0.4674], ["O", 0.6626, 0.6212, 0.6883], ["Ta", 0.8806, 0.3161, 0.5113], ["O", 0.6937, 0.576, 0.8796], ["La", 0.9196, 0.4419, 0.7638], ["Ta", 0.9534, 0.5269, 0.665], ["Ta", 0.2563, 0.0477, 0.75], ["Ta", 0.8246, 0.4832, 0.8828], ["O", 0.8018, 0.6886, 0.7569], ["La", 0.2499, 0.0471, 0.8607], ["O", 0.7469, 0.3788, 0.48], ["O", 0.0125, 0.2348, 0.5343], ["N", 0.2708, 0.4234, 0.6994], ["O", 0.7879, 0.4551, 0.9402], ["O", 0.8103, 0.1301, 0.7357], ["Ta", 0.1923, 0.5648, 0.7008], ["O", 0.0557, 0.7164, 0.8092], ["O", 0.9793, 0.403, 0.8814], ["O", 0.2091, 0.6762, 0.6591], ["O", 0.3163, 0.6999, 0.5832], ["O", 0.2624, 0.156, 0.4742], ["N", 0.4079, 0.8971, 0.4676], ["Ta", 0.7318, 0.4274, 0.6052], ["O", 0.9877, 0.2545, 0.769], ["O", 0.2585, 0.2572, 0.5386], ["La", 0.8178, 0.9973, 0.5261], ["O", 0.6638, 0.7116, 0.4684], ["O", 0.9141, 0.6387, 0.8929], ["Ta", 0.067, 0.0405, 0.6003], ["O", 0.1877, 0.3335, 0.924], ["O", 0.7872, 0.0713, 0.9459], ["O", 0.5245, 0.5354, 0.4887], ["N", 0.0917, 0.4958, 0.6405], ["O", 0.905, 0.6961, 0.6767], ["O", 0.125, 0.1078, 0.9809], ["O", 0.1441, 0.2669, 0.8424], ["O", 0.4002, 0.115, 0.7292], ["O", 0.035, 0.5589, 0.717], ["Ta", 0.1477, 0.2756, 0.7878], ["O", 0.3705, 0.2458, 0.662], ["O", 0.399, 0.8408, 0.9669], ["La", 0.7158, 0.2544, 0.9312], ["O", 0.6845, 0.9296, 0.8735], ["O", 0.8579, 0.5187, 0.824], ["Ta", 0.5449, 0.2676, 0.6604], ["O", 0.4858, 0.7494, 0.5304], ["O", 0.9199, 0.0098, 0.5868], ["N", 0.6183, 0.4122, 0.6506], ["O", 0.8345, 0.5321, 0.6246], ["O", 0.2242, 0.8555, 0.8592], ["O", 0.3993, 0.3444, 0.9919], ["La", 0.7329, 0.7625, 0.9109], ["La", 0.9749, 0.0217, 0.9421], ["O", 0.6146, 0.6467, 0.9661], ["O", 0.9679, 0.3934, 0.4748], ["O", 0.2538, 0.6365, 0.7441], ["O", 0.1165, 0.4332, 0.7865], ["La", 0.2496, 0.7914, 0.7965], ["O", 0.7855, 0.2819, 0.6121], ["O", 0.6513, 0.1598, 0.6748], ["Ta", 0.141, 0.1489, 0.5153], ["Ta", 0.5547, 0.8348, 0.8361], ["Ta", 0.6042, 0.4752, 0.7118], ["O", 0.3184, 0.9923, 0.7961], ["O", 0.6427, 0.1404, 0.8769], ["O", 0.2797, 0.4779, 0.5906]]}, "definitions": "The barrier for holes is the channel's valence edge less the insulator's, and that for electrons is the insulator's conduction edge less the channel's. By our own rule, the glass's valence edge passes over one filled level for every 20 anions, which in oxides usually puts it 0.2 to 0.7 eV under the highest, and with nitrogen can put it further. Its conduction edge passes over up to as many empty levels that are spread over fewer than ten atoms.", "run_times": ["r²SCAN and HSE06 on the channel's crystal in our DFT code (8 atoms): 279 s on 16 vCPUs (AMD EPYC).", "melt, quench and vibrations of the glass with PET-MAD, 6 runs (93 atoms): 976 to 1,586 s each on 4 vCPUs (Intel Xeon).", "r²SCAN relaxation of the glass in our DFT code, 6 runs (93 atoms): 315 to 918 s each on 16 vCPUs (Intel Xeon).", "levels of the glass in our DFT code, once with HSE06 and twice with dielectric-dependent PBE0, 6 runs (93 atoms): 209 to 682 s each on 16 vCPUs (AMD EPYC, Intel Xeon).", "melt and quench of the insulator on the channel with PET-MAD, 10 runs (233 atoms): 762 to 1,002 s each on 16 vCPUs (AMD EPYC, Intel Xeon).", "r²SCAN relaxation of the stack in our DFT code, 10 runs (233 atoms): 373 to 874 s each on 16 vCPUs (Intel Xeon)."]}